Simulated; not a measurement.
{"formula": "ScAg", "space_group": "Pm-3m", "property": "optical response and colour of a metal", "method": {"name": "r²SCAN", "program": "dft", "known_error": "In our tests on 21 metals, its reflectance near 633 nm missed the measured one by 4 percentage points in the median, but by 19 to 28 in copper, TiN and AuAl₂, and in an earlier test by 38 in VN."}, "notes": ["The spectrum is that of independent particles, without local fields or spin–orbit coupling. The free electrons' damping isn't calculated, but taken as 0.1 eV. The transitions between bands are smeared by 0.1 eV, and their lifetimes, which would smooth peaks and dips, are left out.", "A reflectance is a flat surface's at normal incidence, and the colour is that of its mirror reflection in daylight. They and ε are means over polarisations. The film is free-standing and has that mean ε, and the sunlight is AM1.5G. The sphere is far smaller than the wavelength, and a value for a range is a mean over photon energy. The dip is the lowest clear local minimum from 390 to 750 nm, and its place is only rough.", "r²SCAN puts the filled d bands of Ag too high, so any transitions from them begin too low, in a true metal by some tenths of an eV.", "The lowest plasmon is taken as the first energy at which ε₁ rises through zero with an ε₂ under 2, or under 5 if that zero is sharp. The strongest peak of energy loss can lie far higher."], "values": {"unscreened_plasma_energy_of_free_electrons_eV": 5.38, "lowest_plasmon_eV": 3.92, "interband_onset_eV": null, "width_of_clear_window_above_plasmon_eV": 0.0, "reflectance_percent": {"450 nm": 38, "550 nm": 31, "633 nm": 43, "650 nm": 46}, "permittivity_at_633_nm": {"ε1": -1.9, "ε2": 6.1}, "dip_in_reflectance": {"wavelength_nm": 540, "reflectance_percent": 31}, "interband_ε2": {"0.5 eV": 71, "0.75 eV": 16, "1 eV": 6.6, "1.25 eV": 7.5, "1.5 eV": 6.9, "2 eV": 5.7, "3 eV": 7.9, "5 eV": 5.4}, "plasmonic_quality_−ε1/ε2_at_633_nm": 0.32, "colour_CIELAB": {"L*": 65, "a*": 9, "b*": -5, "C*": 10}, "sunlight_absorbed_by_an_opaque_piece_percent": 42, "daylight_through_a_10_nm_film_percent": 52, "absorption_of_a_small_sphere_in_water_um2_per_um3": {"400 to 700 nm": 27, "700 to 1350 nm": 11}, "mean_interband_ε2_from_800_to_2500_nm": 15}, "structure": {"cell": {"a": 3.415}, "sites": [["Sc", "1a", 0, 0, 0], ["Ag", "1b", 0.5, 0.5, 0.5]], "relaxed_in": "r²SCAN", "starting_structure": "a calculated one from the Open Quantum Materials Database"}, "ground_state": {"method": "r²SCAN", "program": "dft", "energy_above_hull_meV_per_atom": 0, "magnetic_order": "none"}, "notes_on_the_results": {"notes": ["The mean ε₁ first rises through zero at 2.12 eV, but with an ε₂ of 6.1 that is too damped to count as a plasmon. The lowest zero that is sharp, or has little loss, is the plasmon at 3.92 eV.", "Up to 8 eV, the mean ε₂ of the transitions between bands has local peaks of 8.8 at 2.7 eV and 15 at 6.4 eV. It is already over 1 at 0.3 eV, the lowest energy that is looked at, so no onset is given. It is over 1 at the plasmon, so no clear window, in which it would stay under 1, opens there.", "Between 0.5 and 5 eV, a small sphere of it in water absorbs with its most prominent peak at 3.84 eV, where its cross-section for each volume is 65 μm² per μm³ and ε is −0.82 + 4.8i. The sphere's plasmon needs ε₁ near −3.5 and a small ε₂.", "The remaining notes are on the crystal's structure and ground state.", "The crystal's relaxation began in space group Pmma with 4 atoms in the primitive cell, and ended within 0.03 Å of the higher symmetry of space group Pm-3m."]}, "run_times": {"this_property": ["r²SCAN single point with independent-particle optics (2 atoms, 1,458 k-points, 34 bands, k·p interpolation between the k-points): 12 s on 4 vCPUs (AMD EPYC)."]}}